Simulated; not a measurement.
{"formula": "Ba3CoRu2O9", "space_group": "Cmcm", "property": "lattice thermal conductivity", "of": {"temperature_K": 300}, "method": {"name": "the phonons' Boltzmann equation with three-phonon, four-phonon and isotope scattering but none by spins, and wave-like tunnelling between branches, on forces from r²SCAN+U", "program": "The DFT code, phono3py 4.13 and FourPhonon 1.3, with our own scripts for the force constants", "known_error": "In our test of r²SCAN near 300 K on 44 crystals that are bonded in three dimensions, it lay typically 13% above single crystals' measured values and 50% above polycrystals', and one in ten was off by a factor of 2. None of those was a metal or a magnet, or held hydrogen."}, "notes": ["The crystal is taken as perfectly ordered, and any mixing of its elements on one kind of site, as in a solid solution, would usually lower the conductivity, and greatly if their masses differ widely.", "The conductivity is a mean over directions, for the perfect lattice as it is at 0 K, whether or not that survives to this temperature.", "The force constants were fitted to the forces in 24 randomly displaced supercells, with Born charges found by perturbation theory with PBEsol+U, on the crystal as relaxed in that, with a U of 3.32 eV on Co and 3.5 eV on Ru.", "The forces are those of the antiferromagnetic state that was calculated, at 0 K. Heat that the spins carry is left out, and so is their scattering of phonons. That scattering would lower the lattice's part, above all where the spins are disordered. In our test at 300 K, MnF₂, MnO and MnTe, and NiO and Fe₂O₃ with a U, came out at 0.7 to 1.4 times their measured conductivities, but Cr₂O₃ at 3.4 times.", "The strongest bonds set the cubic forces' share, which says little of a loosely held atom.", "The carriers' medians are weighted by the heat that each mode carries, and that of the free path needn't be the product of the other two. These medians follow whichever modes still carry the heat, so more scattering can raise them.", "Branches are counted from the lowest at each wavevector.", "The phonons' mesh has 210 wavevectors, and a listed mode's share of the heat is that of all its equivalent wavevectors together. The modes nearest Γ also stand for the longer waves that the mesh misses, so their shares, and those of the lowest frequencies, depend on the mesh.", "Tunnelling between branches is in the conductivity, and is left out of the shares of the heat and of the medians.", "An element's sites are numbered in the order in which the structure lists them.", "The heat capacity and the diffusivity too are the vibrations' alone.", "Wavevectors q are in the reciprocal axes of the conventional cell.", "The remaining notes are on the crystal's structure and ground state.", "The crystal's structure is within 0.1 Å of space group P6_3/mmc.", "r²SCAN+U can choose the wrong magnetic order, or give one to a crystal that really has none.", "With a U, an order of the d orbitals can distort a crystal far more than it really does."], "caution": "The crystal's structure or ground state is in some doubt; see the notes after the results.", "values": {"conductivity_W_per_m_K": 3.4, "conductivity_by_axis_W_per_m_K": {"a": 3.3, "b": 3.5, "c": 3.4}, "isotopically_pure_conductivity_W_per_m_K": 3.4, "conductivity_in_100_nm_grains_W_per_m_K": 2.6, "conductivity_by_axis_within_one_100_nm_grain_W_per_m_K": {"a": 2.6, "b": 2.7, "c": 2.5}, "frequency_below_which_heat_is_carried_in_100_nm_grains_cm-1": {"50%": 66, "90%": 251}, "percent_of_heat_by_the_lowest_three_branches_in_100_nm_grains": 43, "lattice_thermal_diffusivity_mm2_per_s": 1.4, "isochoric_heat_capacity_MJ_per_m3_K": 2.48, "heat_carriers": {"median_free_path_nm": 23, "median_speed_km_per_s": 2.7, "median_lifetime_ps": 8.7, "percent_of_heat_capacity_that_carries_half_the_heat": 0.79}, "frequency_below_which_heat_is_carried_cm-1": {"50%": 57, "90%": 193}, "percent_of_heat_by_frequency_cm-1": {"0 to 50": 38, "50 to 100": 39, "100 to 150": 8, "150 to 200": 5, "200 to 250": 2, "250 to 300": 1, "300 to 350": 1, "350 to 400": 1, "over 400": 5}, "percent_of_heat_by_branch": {"1": 15, "2": 19, "3": 14, "4": 5, "5": 14, "6": 1, "7 to 90": 32}, "modes_that_carry_the_most_heat": [{"branch": 5, "at": "q = (0, 0, 1/3)", "equivalent_wavevectors": 2, "frequency_cm-1": 44, "speed_km_per_s": 5.3, "lifetime_ps": 27, "percent_of_heat": 5.0}, {"branch": 3, "at": "q = (0, 1/5, 0)", "equivalent_wavevectors": 2, "frequency_cm-1": 37, "speed_km_per_s": 5.4, "lifetime_ps": 28, "percent_of_heat": 4.0}, {"branch": 5, "at": "q = (1/7, 1/5, 1/3)", "equivalent_wavevectors": 8, "frequency_cm-1": 66, "speed_km_per_s": 4.5, "lifetime_ps": 8.7, "percent_of_heat": 3.2}, {"branch": 3, "at": "q = (1/7, 1/5, 0)", "equivalent_wavevectors": 4, "frequency_cm-1": 57, "speed_km_per_s": 5.0, "lifetime_ps": 12, "percent_of_heat": 3.0}, {"branch": 3, "at": "q = (1/7, 0, 0)", "equivalent_wavevectors": 2, "frequency_cm-1": 44, "speed_km_per_s": 5.2, "lifetime_ps": 17, "percent_of_heat": 3.0}, {"branch": 5, "at": "q = (0, 1/5, 1/3)", "equivalent_wavevectors": 4, "frequency_cm-1": 53, "speed_km_per_s": 4.8, "lifetime_ps": 12, "percent_of_heat": 2.8}, {"branch": 2, "at": "q = (0, 1/5, 1/3)", "equivalent_wavevectors": 4, "frequency_cm-1": 32, "speed_km_per_s": 3.1, "lifetime_ps": 27, "percent_of_heat": 2.6}, {"branch": 5, "at": "q = (1/7, 0, 1/3)", "equivalent_wavevectors": 4, "frequency_cm-1": 57, "speed_km_per_s": 4.7, "lifetime_ps": 10, "percent_of_heat": 2.4}], "heat_capacity_weighted_anharmonic_linewidth_percent_of_frequency": 2.0, "cubic_forces_at_classical_thermal_displacements_percent_of_harmonic": 17, "four_phonon_percent_of_heat_carrying_phonons_scattering": 8, "tunnelling_percent_of_conductivity": 11}, "structure": {"cell": {"a": 5.778, "b": 9.979, "c": 14.2}, "sites": [["Ba", "4c", 0, 0.0026, 0.25], ["Ba", "8f", 0, 0.3352, 0.0892], ["Co", "4a", 0, 0, 0], ["Ru", "8f", 0, 0.331, 0.6543], ["O", "4c", 0, 0.5184, 0.25], ["O", "8f", 0, 0.1671, 0.5855], ["O", "8g", 0.2266, 0.7435, 0.25], ["O", "16h", 0.2409, 0.4113, 0.5824]], "relaxed_in": "r²SCAN+U (U = 2.3 eV on Co)", "starting_structure": "a calculated one from the Materials Project"}, "ground_state": {"method": "r²SCAN+U", "program": "dft", "energy_above_hull_meV_per_atom": 0, "magnetic_order": "antiferromagnetic"}, "notes_on_the_results": {"notes": ["The conductivity would be 8% higher without four-phonon scattering, and unchanged in the relaxation-time approximation.", "Our own correction for the longest sound waves, which phono3py's mesh samples poorly, gives 14% of the conductivity.", "The grains' walls are taken to scatter every phonon. The conductivity in grains includes 0.36 W/(m K) of tunnelling, which was calculated again with the walls' scattering added to the modes' widths. The values by axis within one grain include tunnelling.", "Tunnelling isn't calculated again for the mean values without four-phonon scattering and with one isotope of each element, but is held at 0.36 W/(m K).", "By the fitted force constants, the lowest optical mode at Γ is 57 cm⁻¹, moving the atoms mostly along a, with 54% of its kinetic energy on Ba (54% on Ba2), 20% on O (13% on O4), 15% on Ru and 11% on Co; and the lowest mode of the waves that double the cell, at q = (0, 0, 1/2), is 30 cm⁻¹, moving the atoms mostly along a, with 52% of its kinetic energy on Ba (36% on Ba2 and 16% on Ba1), 23% on Ru and 18% on O. Under 40 cm⁻¹ the fit can be off by tens of cm⁻¹, and can hide a weak instability. A mode can be low because its atoms are heavy, so these shares needn't show which atom is held most loosely.", "A separate calculation of its harmonic spectrum, by frozen waves, found no imaginary mode at its own wavevectors.", "The remaining notes are on the crystal's structure and ground state.", "The crystal's relaxation began in space group P6_3/mmc with 30 atoms in the primitive cell, and didn't keep that symmetry.", "The crystal has moments on Ru, which has no U, and in our tests on such compounds the gap in r²SCAN+U was typically a third of HSE06's.", "The ground state leaves out spin–orbit coupling, which is strong on Ru, and can change or remove the moments, and with them the order and any gap."]}, "run_times": {"this_property": ["Drawing of randomly displaced supercells: 3 s on 4 vCPUs (AMD EPYC).", "r²SCAN+U single point, 24 runs (spin-polarised): from 3.6 min (180 atoms, 3 k-points) to 33 min (300 atoms, 2 k-points) on 16 vCPUs (AMD EPYC), summing to 3.7 h.", "r²SCAN+U single point, 4 runs (300 atoms, 2×2×2 k-mesh, spin-polarised): 14 to 44 min each on 32 vCPUs (AMD EPYC), summing to 93 min.", "PBEsol+U single point, 3 runs (60 atoms, spin-polarised): from 20 s (12 k-points) to 57 s (48 k-points) on 16 vCPUs (AMD EPYC), summing to 98 s.", "PBEsol+U search for the lowest filling of the orbitals (60 atoms, 4 k-points, spin-polarised, light settings): 4.0 min on 16 vCPUs (AMD EPYC).", "PBEsol+U relaxation (60 atoms, 12 k-points, spin-polarised, 6 steps): 43 s on 16 vCPUs (AMD EPYC).", "PBEsol+U single point with band energies, 2 runs (60 atoms, 48 k-points, spin-polarised): 79 s (bands at 19 k-points) and 1.8 min (bands at 40 k-points) on 16 vCPUs (AMD EPYC).", "PBEsol+U DFPT permittivity and Born charges with their ground state (60 atoms, 36 k-points, 144-point k-mesh for the field's response in a reduced basis, spin-polarised): 34 min on 32 vCPUs (Intel Xeon).", "phono3py and FourPhonon, phonon Boltzmann transport with three-phonon scattering and randomly sampled four-phonon processes, after a fit of force constants to given forces (30 atoms, 210 three-phonon q-points): 6.4 min on 16 vCPUs (AMD EPYC).", "Together these used 131 vCPU-hours."]}}